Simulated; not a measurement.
{"formula": "PdPtSn", "space_group": "P6_3/mmc", "property": "Mössbauer parameters", "of": {"nucleus": "119Sn"}, "method": {"name": "r²SCAN", "program": "dft", "known_error": "In our tests its isomer shifts missed 27 measured ones by 0.12 mm/s on average, and its splittings were typically a quarter off, and too large for tin(II)."}, "notes": ["The parameters are for atoms at rest. Velocities are for the γ ray of 23.87 keV. The splitting has the sign of eQVzz, for the excited level's tabulated quadrupole moment Q of −132 mb (Stone, IAEA, INDC(NDS)-0833, 2021).", "The isomer shift is against CaSnO₃ or SnO₂, from the density at the nucleus by a straight line that is fitted to the measured shifts of 27 sites. How well it ranks similar crystals hasn't been tested.", "Spin–orbit coupling is left out, which can move the gradients at and beside Pt and Sn. In our tests it moved some heavy elements' by next to nothing, and Bi's in Bi₂Se₃ by over half."], "values": {"sites": {"Sn": {"isomer_shift_mm_per_s": 1.4, "quadrupole_splitting_mm_per_s": -1.23, "Vzz_1e21_V_per_m2": 14.8, "asymmetry": 0, "Vzz_axis": "along c (towards a neighbouring Pt)"}}}, "structure": {"cell": {"a": 4.544, "c": 5.719}, "sites": [["Pd", "2a", 0, 0, 0], ["Pt", "2c", "1/3", "2/3", 0.25], ["Sn", "2d", "1/3", "2/3", 0.75]], "relaxed_in": "r²SCAN", "starting_structure": "a calculated one from the Open Quantum Materials Database"}, "ground_state": {"method": "r²SCAN", "program": "dft", "energy_above_hull_meV_per_atom": 43, "magnetic_order": "none"}, "notes_on_the_results": {"notes": ["By Löwdin's projections, Sn's valence shell holds 1.36 s and 2.70 p electrons, of which the p orbital along the axis of Vzz holds 0.82 electrons, and the two across it 0.94 each on average. These counts move charge from anions to cations, so they compare only between sites with like neighbours, and to about 0.03 electron. In our tests an imbalance of under 0.2 electron followed the gradient poorly. In a few test crystals an s electron was worth about +3.6 mm/s of shift, and a p electron −0.4.", "The remaining notes are on the crystal's structure and ground state.", "The crystal's relaxation began in space group Pnma with 12 atoms in the primitive cell, and ended within 0.03 Å of the higher symmetry of space group P6_3/mmc."]}, "run_times": {"this_property": ["r²SCAN single point with electric field gradients, 2 runs (6 atoms): 25 s (2,156 k-points) and 45 s (4,536 k-points) on 4 vCPUs (Intel Xeon).", "r²SCAN single point (6 atoms, 1,089 k-points): 22 s on 4 vCPUs (Intel Xeon).", "Together these used 6.1 vCPU-minutes."]}}